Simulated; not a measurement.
{"formula": "LaAu2Ge2", "space_group": "I4/mmm", "property": "relaxed structure and ground state", "method": {"name": "r²SCANh", "program": "dft", "in_general": "The crystal is relaxed with density functional theory in a plane-wave PAW code, using r²SCANh, a hybrid of r²SCAN with a tenth of exact exchange, with spin. DFT starts from a learned potential's guess (PET-MAD or PET-OMat) where that lies near the starting structure, and from the starting structure too where the guess goes far. A few collinear magnetic orders are tried wherever a moment survives, and the relaxation keeps the starting symmetry unless such an order lowers it. All this is at 0 K, for perfectly ordered crystals, without zero-point energy, spin–orbit coupling, a Hubbard U or long-range dispersion forces. Here r²SCAN relaxes each crystal first and searches its magnetic orders. r²SCANh then relaxes it again on a coarser k-mesh, and its energy is corrected to the usual mesh by the change that r²SCAN shows between the two. That leaves an error of about 2 meV per atom in an insulator, and up to 20 in a metal. Where both functionals give a crystal no moments and a gap of over 0.15 eV, and r²SCAN shows that the coarser mesh displaces its structure, that is corrected in the same way."}, "notes": ["r²SCANh began from r²SCAN's result, and ran on a coarser k-mesh. Its energy is corrected to the usual mesh by the change that r²SCAN shows between the two, which in a metal leaves it uncertain by 5 to 20 meV per atom."], "values": {"volume_Å3_per_atom": 20.91, "density_g_per_cm3": 10.77, "formation_energy_eV_per_atom": -0.664, "band_gap_eV": 0.0, "magnetic_order": "none"}, "structure": {"cell": {"a": 4.502, "c": 10.317}, "sites": [["La", "2a", 0, 0, 0], ["Au", "4d", 0, 0.5, 0.25], ["Ge", "4e", 0, 0, 0.3801]], "relaxed_in": "r²SCANh", "starting_structure": "a calculated one from the Alexandria database", "before_relaxation": {"space_group": "I4/mmm", "cell": {"a": 4.516, "c": 10.514}, "sites": [["La", "2a", 0, 0, 0], ["Au", "4d", 0, 0.5, 0.25], ["Ge", "4e", 0, 0, 0.3815]]}}, "notes_on_the_results": {"notes": ["Relaxed LaAu₂Ge₂: space group I4/mmm, 5 atoms in the primitive cell, 20.91 Å³ per atom, 10.77 g/cm³", "Neighbours: La has 8 Ge at 3.42 Å and 8 Au at 3.42 Å [2 more Ge at 3.92 Å]. Au has 4 Ge at 2.62 Å, 4 Au at 3.18 Å and 4 La at 3.42 Å. Ge has 1 Ge at 2.47 Å, 4 Au at 2.62 Å and 4 La at 3.42 Å [1 more La at 3.92 Å].", "Formation energy: −0.664 eV per atom, from double hcp La (space group P6_3/mmc), fcc Au (space group Fm-3m) and Ge (space group Fd-3m).", "Magnetism: no moments. No lower state with moments came from a search in r²SCAN.", "r²SCAN had relaxed the crystal to 20.96 Å³ per atom.", "Band gap (r²SCANh): none, so it is a metal."]}, "run_times": {"this_calculation": ["The learned potential PET-MAD, first guess at the structure, which DFT may not use (5 atoms): 12 s on 4 vCPUs (Intel Xeon).", "r²SCAN single point, 7 runs (5 atoms): from 4 s (147 k-points) to 8 s (864 k-points) on 4 vCPUs (AMD EPYC), summing to 42 s.", "r²SCAN relaxation (5 atoms, 400 k-points, 5 steps): 10 s on 4 vCPUs (AMD EPYC).", "r²SCANh relaxation (5 atoms, 147 k-points, 5 steps): 18 min on 16 vCPUs (AMD EPYC).", "Together these used 4.9 vCPU-hours."]}}